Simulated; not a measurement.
{"formula": "ZnSiP2", "space_group": "I-42d", "property": "point defect", "of": {"defect": "interstitial H"}, "method": {"name": "r²SCAN supercell at one k-point, searched from several starting structures in PBEsol, corrected for its size, and set against HSE06's band edges", "program": "VASP 6.6.1, with our DFT code for the band edges and the permittivity, and pydefect 0.10.1 for the correction", "known_error": "Hydrogen's levels were 0.07 eV from measured ones on average in eight semiconductors; formation energies were 0.5 eV off for Schottky and Frenkel pairs, nearly all in halides, and a like calculation of neutral oxygen vacancies was 0.8 eV off."}, "notes": ["Charges from +1 to −1 were calculated, in a supercell of 48 atoms whose images lie 10.0 Å apart. There, at one mean-value k-point, away from Γ, VASP relaxed ten defect structures with PBEsol, and then, with r²SCAN, the best at each charge that the defect held. A relaxation stops, often at its first step in the second functional, once it is predicted to gain under 4 meV more in the first or 8 meV in the second, and that gain is counted. One that runs out of steps may have up to 50 meV left. The size correction (after Kumagai and Oba) uses a static permittivity of 11.2 to 11.3 by axis.", "H₂ is taken as no richer than at 1000 K and 1 bar, and all else is at 0 K.", "Only its likeliest places were calculated, so a lower one may have been missed. Only the nearest neighbours are listed, so longer bonds may be left out.", "The remaining notes are on the crystal's structure and ground state.", "The gap in r²SCAN is typically 20 to 30% too narrow, by our tests."], "structure": {"cell": {"a": 5.378, "c": 10.466}, "sites": [["Zn", "4a", 0, 0, 0], ["Si", "4b", 0, 0, 0.5], ["P", "8d", 0.2668, 0.25, 0.125]], "relaxed_in": "r²SCAN", "starting_structure": "a calculated one from the Open Quantum Materials Database"}, "values": {"host_band_gap_eV": 1.99, "stable_charges": [1, -1], "transition_levels": [{"charges": "+1/-1", "above_valence_band_eV": 1.33, "below_conduction_band_eV": 0.66}], "formation_energy_with_fermi_level_at_valence_band_top_eV": {"+1": 0.75, "-1": 3.4}, "formation_energy_with_fermi_level_in_mid_gap_eV": 1.74, "growth_for_these_energies": {"favours_the_defect": "most", "chemical_potentials_from_elements_at_0_K_eV": {"H": -0.71}, "in_equilibrium_with": ["H₂ gas at 1000 K and 1 bar"]}}, "ground_state": {"method": "r²SCAN", "program": "our DFT code", "energy_above_hull_meV_per_atom": 0, "magnetic_order": "none"}, "notes_on_the_results": {"notes": ["Aligned by the mean electrostatic potential, HSE06's valence-band top lies 0.33 eV below r²SCAN's, and its conduction-band bottom 0.10 eV above r²SCAN's, whose gap is 1.57 eV with the supercell's settings. Unless it is said below, a deep level stays put while those edges move, so its depth changes by that edge's shift.", "The level (+1/−1) takes more than one electron at once (negative U), and there the charge 0 lies 0.62 eV higher by a hydrogen-like estimate.", "At a charge of +1, it has 1 P at 1.39 Å. At a charge of −1, it has 1 Si at 1.56 Å."]}, "run_times": {"this_property": ["Our DFT code, r²SCAN single point (8 atoms, 75 k-points): 4 s on 4 vCPUs (AMD EPYC).", "Our DFT code, HSE06 single point with band energies (8 atoms, 75 k-points, bands at 2 k-points): 25 s on 16 vCPUs (AMD EPYC).", "Our DFT code, r²SCAN single point with band energies (8 atoms, 147 k-points, bands at 4 k-points): 4 s on 4 vCPUs (AMD EPYC).", "Our DFT code, r²SCAN DFPT Γ-point phonons, permittivity and Born charges with their ground state (8 atoms, 5×5×5 k-mesh, further k-points of its own for the field's response): 18 s on 16 vCPUs (AMD EPYC).", "pydefect, finite-size charge corrections, 10 runs: 2 to 3 s each on 4 vCPUs (AMD EPYC), summing to 21 s.", "Its runs, timed or not, include those on the perfect crystal, and any on an element, but not those behind its hull of competing phases."]}}